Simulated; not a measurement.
{"formula": "Sc4ZrPd", "space_group": "P4/mmm", "property": "relaxed structure and formation energy", "method": {"name": "r²SCAN", "program": "dft", "known_error": "On alloys and other crystals with few anions or none in our tests, it missed measured formation enthalpies by 0.05 eV per atom and volumes by 1.5% on average. Its competing phases and elements may have used any of our builds. Put on one zero, their energies agreed within 0.13 meV per atom in nine of ten, but about one magnetic run in fifty ended in another state."}, "notes": ["A learned potential took the relaxation's first steps, and DFT finished it. No distortion of lower symmetry was looked for, except any that an order of spins or orbitals brings, so the crystal may be unstable against one.", "The hull is built from a list of measured and predicted phases of these elements, in the same method. Most of those were relaxed by a learned potential and then loosely by DFT, which in a few left the potential's cell as it was.", "In our tests the cohesive energies of 22 transition metals missed by 0.4 eV per atom on average, and a compound carries its elements' errors in proportion.", "The states at the Fermi level are averaged over about 0.1 eV.", "A label such as Sc1 counts that element's sites, in the structure's order.", "The formation energy is relative to hcp Sc (ferromagnetic in r²SCAN, unlike the real metal; the moments lower that metal by about 40 meV per Sc atom), ω-Zr (lower in r²SCAN than its usual form) and fcc Pd (ferromagnetic in r²SCAN, unlike the real metal; the moments lower that metal by about 10 meV per Pd atom).", "Our list of phases has no other structure of this formula, so none was compared.", "r²SCAN can give a metal moments that are too large, or that the real one lacks, and can choose the wrong order."], "caution": "Some of these results are doubtful; see the notes after them.", "values": {"formation_energy_eV_per_atom": -0.256, "energy_above_hull_meV_per_atom": 78, "cohesive_energy_eV_per_atom": 4.57, "band_gap_eV": 0.0, "states_at_fermi_level_per_eV_per_atom": 0.94, "unenhanced_sommerfeld_coefficient_mJ_per_K2_per_mol_of_atoms": 2.22, "density_g_per_cm3": 4.72, "volume_Å3_per_atom": 22.15, "magnetic_order": "antiferromagnetic", "kind_of_order_is_decided_in_this_method": false, "net_moment_μB_per_formula_unit": 0.0, "dimensions_of_bonding": 3, "is_polar": false, "nearest_neighbours_Å": {"Sc–Pd": 2.84, "Sc–Zr": 3.18}, "neighbours": {"Sc1": "4 Pd at 2.84 Å and 9 Sc (1 at 3.17, 4 at 3.25 and 4 at 3.34 Å)", "Sc2": "4 Zr at 3.18 Å and 8 Sc (4 at 3.25 and 4 at 3.34 Å)", "Zr": "8 Sc at 3.18 Å and 4 Zr at 3.34 Å [cuboctahedron]", "Pd": "8 Sc at 2.84 Å [cube]"}, "shortest_distances_of_other_pairs_Å": {"Pd–Pd": 3.34}, "lowest_mixture_of_other_formulas": [{"formula": "Sc2Pd", "space_group": "Fd-3m", "share_of_atoms": 0.5, "formation_energy_eV_per_atom": -0.662, "structure_is_from": "the Materials Project"}, {"formula": "Sc", "share_of_atoms": 0.312}, {"formula": "ScZr8", "space_group": "P6/mmm", "share_of_atoms": 0.188, "formation_energy_eV_per_atom": -0.02, "structure_is_by_analogy": true}], "energy_above_that_mixture_meV_per_atom": 78}, "structure": {"cell": {"a": 3.341, "c": 11.91}, "sites": [["Sc", "2g", 0, 0, 0.3669], ["Sc", "2h", 0.5, 0.5, 0.1793], ["Zr", "1a", 0, 0, 0], ["Pd", "1d", 0.5, 0.5, 0.5]], "relaxed_in": "r²SCAN", "before_relaxation": {"source": "a calculated one from the Alexandria database", "space_group": "P4/mmm", "cell": {"a": 3.304, "c": 12.227}, "sites": [["Sc", "2g", 0, 0, 0.3687], ["Sc", "2h", 0.5, 0.5, 0.1747], ["Zr", "1a", 0, 0, 0], ["Pd", "1d", 0.5, 0.5, 0.5]]}}, "notes_on_the_results": {"notes": ["The magnetic order is undecided, since the lowest states are too close to rank with confidence."]}, "run_times": {"relaxation_and_ground_state": ["The learned potential PET-MAD, first guess at the structure, which DFT may not use (6 atoms): 16 s on 4 vCPUs (AMD EPYC).", "r²SCAN single point, 16 runs: from 8 s (6 atoms, 324 k-points, light settings) to 63 s (12 atoms, 162 k-points, spin-polarised, light settings) on 4 vCPUs, summing to 7.3 min.", "r²SCAN single point, 4 runs (12 atoms, 216 k-points, spin-polarised, light settings): 19 to 28 s each on 16 vCPUs (AMD EPYC), summing to 88 s.", "r²SCAN relaxation, 2 runs (6 atoms, spin-polarised): 16 s (256 k-points, 6 steps) and 16 s (363 k-points, 5 steps) on 16 vCPUs (AMD EPYC).", "r²SCAN single point, 2 runs (12 atoms, 196 k-points, spin-polarised, light settings): 28 to 31 s each on 16 vCPUs (AMD EPYC).", "r²SCAN single point, 2 runs (12 atoms, 196 k-points, spin-polarised, light settings): 1.8 to 2.0 min each on 4 vCPUs (Intel Xeon).", "r²SCAN single point with band energies (6 atoms, 726 k-points, bands at 175 k-points, spin-polarised): 29 s on 16 vCPUs (AMD EPYC).", "Together these used 1.7 vCPU-hours."]}}